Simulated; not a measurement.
{"formula": "Mn3Ni5", "space_group": "Cmmm", "property": "magnetic moments under pressure", "method": {"name": "r²SCAN, from cells of slightly less and more volume with the shape and atoms relaxed, at 0 K", "program": "dft", "known_error": "In our tests of r²SCAN on three strongly magnetic metals, the net moment's fall with pressure was within 12% of the measured one in two of them, but three times too small in YFe₂, and in 29 crystals whose d ln m/d ln V was 1 or more, another meta-GGA found no magnetic order in half, and typically differed by a factor of two in the rest."}, "notes": ["r²SCAN can give V, Cr or Mn moments that are too large, or that the real metal lacks, and may then make it far too soft. In one test, on ten metals in which a third or more of the atoms were of those elements and had at least 1 μB, three bulk moduli were 24 to 43% below the measured ones, and the rest within 18%.", "The remaining notes are on the crystal's structure and ground state.", "r²SCAN can give a metal moments that are too large, or that the real one lacks, and can choose the wrong order.", "r²SCAN's large moments on Mn made several metals' volumes over 5% too large in our tests."], "values": {"log_moment_slope_with_log_volume": 0.66, "hydrostatic_bulk_modulus_GPa": 167}, "structure": {"cell": {"a": 7.121, "b": 7.219, "c": 3.577}, "sites": [["Mn", "2a", 0, 0, 0], ["Mn", "4j", 0, 0.2573, 0.5], ["Ni", "2b", 0.5, 0, 0], ["Ni", "4e", 0.25, 0.25, 0], ["Ni", "4h", 0.2513, 0, 0.5]], "relaxed_in": "r²SCAN", "starting_structure": "a calculated one from the Alexandria database"}, "ground_state": {"method": "r²SCAN", "program": "dft", "energy_above_hull_meV_per_atom": 29, "magnetic_order": "ferrimagnetic"}, "notes_on_the_results": {"notes": ["With 2% less and more volume (steps of 0.02 in ln V), and the shape and atoms relaxed, in the same magnetic order, the pressure changes by +3.50 and −3.18 GPa, which is a bulk modulus of 167 GPa. Each 1% of volume changes a by 0.26%, b by 0.37% and c by 0.37%.", "The integral of the spin density's size, which is 1.81 μB per atom, changes by −1.33% when squeezed and by +1.29% when stretched, so d ln m/d ln V is 0.66. The net moment changes by −0.028 and +0.028 μB per formula unit."]}, "run_times": {"this_property": ["r²SCAN relaxation in a fixed cell, 6 runs (8 atoms, 1,008 k-points, spin-polarised): from 19 s (1 step) to 30 s (3 steps) on 16 vCPUs (AMD EPYC), summing to 2.4 min."]}}